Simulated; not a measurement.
{"formula": "BiGa2Te4", "space_group": "I4/m", "property": "orbital make-up of the electronic states", "method": {"name": "r²SCAN+rVV10, with Löwdin's projections of the states", "program": "our DFT code", "known_error": "In our tests on 61 crystals, our DFT code and VASP agreed within 0.05 eV on a centre and 1 point on a share nine times in ten, but another choice of orbitals often changes a share by 10 to 60% of itself, and typically moves a centre by 0.1 eV, or by 0.3 for an early metal's d and 0.7 for a metal's p."}, "notes": ["Our DFT code projects the states on free atoms' orbitals, made orthogonal by Löwdin's method, and our own script averages over energy, so counts and shares are approximate.", "A shell's centre is the mean energy of the middle 80% of its filled states, over all its element's atoms, and its marks are the means around their 10% and 90% points. Its count includes its share of the bonds, so a formally empty shell has one too.", "Energies are from the valence-band top, and states are counted down to −17 eV. A shell may have gaps between its marks, so its centre is a mean and needn't be a level. Weight in a distant band can pull a mark far out, and the centre too.", "The shares of the highest filled and the lowest empty state are means over any states that are degenerate with them. Those within 0.3 eV can differ, since a flatter band nearby can outweigh that state.", "The rest of the states lies in shells that aren't named, such as most elements' outer s, or in no orbital, as between the atoms.", "These states are calculated without spin–orbit coupling, which would split Bi 6p and Te 5p, and could mix or swap the make-up of the band edges.", "The remaining notes are on the crystal's structure and ground state.", "The ground state's two gaps alone don't show whether spin–orbit coupling has inverted the bands.", "Without spin–orbit coupling, the gap in r²SCAN+rVV10 of a compound of Pb, Bi or Po can be far wider than the real one, as it is in PbTe and Bi₂Te₃.", "With spin–orbit coupling a gap in r²SCAN+rVV10 is usually too narrow, unless the bands are inverted, so it needn't be nearer the real one than the gap without.", "r²SCAN+rVV10 can choose the wrong magnetic order, or give one to a crystal that really has none."], "caution": "The crystal's structure or ground state is in some doubt; see the notes after the results.", "values": {"filled_shells": {"Bi 6s": {"electrons_per_atom": 2.0, "centre_eV": -10.33, "lower_mark_eV": -12.1, "upper_mark_eV": -5.9}, "Bi 6p": {"electrons_per_atom": 2.7, "centre_eV": -2.19, "lower_mark_eV": -6.1, "upper_mark_eV": -0.4}, "Ga 4s": {"electrons_per_atom": 1.2, "centre_eV": -6.61, "lower_mark_eV": -11.8, "upper_mark_eV": -3.6}, "Ga 4p": {"electrons_per_atom": 1.9, "centre_eV": null, "lower_mark_eV": null, "upper_mark_eV": -1.3}, "Te 5s": {"electrons_per_atom": 1.8, "centre_eV": -10.61, "lower_mark_eV": -12.1, "upper_mark_eV": -5.9}, "Te 5p": {"electrons_per_atom": 4.3, "centre_eV": -2.2, "lower_mark_eV": -5.1, "upper_mark_eV": -0.5}}, "shares_within_0.3_eV_of_the_valence_band_top_percent": {"Te 5p": 74, "Bi 6p": 17, "Bi 6s": 3, "Ga 4p": 3, "Ga 4s": 1, "Te 5s": 1, "the rest": 2}, "shares_within_0.3_eV_of_the_conduction_band_bottom_percent": {"Bi 6p": 61, "Te 5p": 17, "Ga 4s": 13, "Ga 4p": 5, "Te 5s": 1, "the rest": 2}, "shares_of_the_highest_filled_state_percent": {"Te 5p": 91, "Bi 6s": 3, "Ga 4p": 2, "Te 5s": 2, "the rest": 2}, "shares_of_the_lowest_empty_state_percent": {"Bi 6p": 62, "Te 5p": 15, "Ga 4s": 13, "Ga 4p": 5, "Te 5s": 2, "the rest": 2}}, "structure": {"cell": {"a": 8.193, "c": 6.784}, "sites": [["Bi", "2a", 0, 0, 0], ["Ga", "4d", 0, 0.5, 0.25], ["Te", "8h", 0.1868, 0.3377, 0]], "relaxed_in": "r²SCAN+rVV10", "starting_structure": "a calculated one from the Alexandria database"}, "ground_state": {"method": "r²SCAN+rVV10", "program": "our DFT code", "energy_above_hull_meV_per_atom": 82, "magnetic_order": "antiferromagnetic"}, "notes_on_the_results": {"notes": ["Part of Ga 4p lies far down, among the s bands, which pull its lower mark down to −11.3 eV, and can pull its centre too, which comes out at −4.81 eV, so neither is given as a value.", "The remaining notes are on the crystal's structure and ground state.", "The crystal lies 82 meV per atom above another structure of this formula, one built by analogy with a form of BiGa₂Se₄, in space group P4/nnc.", "A non-collinear magnetic order, of which none was calculated, is likely to be lower."]}, "run_times": {"this_property": ["Our DFT code, r²SCAN+rVV10 single point with density of states (14 atoms, 75 k-points, 486-point k-mesh for the density of states, spin-polarised): 68 s on 16 vCPUs (AMD EPYC)."]}}